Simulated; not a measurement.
{"formula": "CsSbPoO6", "space_group": "Imma", "property": "Mössbauer parameters", "of": {"nucleus": "121Sb"}, "method": {"name": "r²SCAN", "program": "dft", "known_error": "In our tests its isomer shifts missed 16 measured ones by 0.5 mm/s on average, and its quadrupole couplings missed 83 measured ones of various elements, three of them Sb's, by 10% in the median."}, "notes": ["The parameters are for atoms at rest. Velocities are for the γ ray of 37.13 keV. The coupling is eQVzz, for the ground level's tabulated quadrupole moment Q of −543 mb (Stone, IAEA, INDC(NDS)-0833, 2021).", "The isomer shift is against InSb, from the density at the nucleus by a straight line that is fitted to the measured shifts of 16 sites. In our tests that line put InSb itself at +0.47 mm/s, and not at zero. How well it ranks similar crystals hasn't been tested.", "Spin–orbit coupling is left out, which can move the gradients at and beside Sb and Po. In our tests it moved some heavy elements' by next to nothing, and Bi's in Bi₂Se₃ by over half.", "The remaining notes are on the crystal's structure and ground state.", "Rough estimates, from structures that learned potentials relaxed, put some other structures of this formula higher, and DFT didn't calculate them.", "Nearly all the compounds of Po from which the hull is built are copies of like elements' compounds, so a missing competing phase is likelier than usual.", "Without spin–orbit coupling, the gap in r²SCAN of a compound of Pb, Bi or Po can be far wider than the real one, as it is in PbTe and Bi₂Te₃."], "structure": {"cell": {"a": 7.326, "b": 7.551, "c": 10.5}, "sites": [["Cs", "4e", 0, 0.25, 0.6143], ["Sb", "4c", 0.25, 0.25, 0.25], ["Po", "4a", 0, 0, 0], ["O", "4e", 0, 0.25, 0.3131], ["O", "4e", 0, 0.25, 0.9194], ["O", "16j", 0.2051, 0.0583, 0.1235]], "relaxed_in": "r²SCAN", "starting_structure": "a guess, made by putting other elements into another crystal's structure, with its cell estimated from like compounds, by learned potentials and a fit to DFT's volumes"}, "values": {"sites": {"Sb": {"isomer_shift_mm_per_s": 8.66, "quadrupole_coupling_mm_per_s": 2.78, "Vzz_1e21_V_per_m2": -6.35, "asymmetry": 0.17, "Vzz_axis": "at 13° to its shortest bond (to O)"}}}, "ground_state": {"method": "r²SCAN", "program": "dft", "energy_above_hull_meV_per_atom": 26, "magnetic_order": "none"}, "notes_on_the_results": {"notes": ["By Löwdin's projections, Sb's valence shell holds 0.96 s and 1.75 p electrons, of which the p orbital along the axis of Vzz holds 0.59 electrons, and the two across it 0.58 each on average. These counts move charge from anions to cations, so they compare only between sites with like neighbours, and to about 0.03 electron. In our tests an imbalance of under 0.2 electron followed the gradient poorly. In a few test crystals an s electron was worth about −19 mm/s of shift, and a p electron +1."]}, "run_times": {"this_property": ["r²SCAN single point with electric field gradients (18 atoms, 5×5×5 k-mesh): 25 s on 4 vCPUs (Intel Xeon).", "r²SCAN single point (18 atoms, 5×5×5 k-mesh): 41 s on 4 vCPUs (Intel Xeon).", "Together these used 4.4 vCPU-minutes."]}}